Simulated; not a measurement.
{"formula": "AgScSnSeS2", "space_group": "Cmcm", "property": "effective masses", "method": {"name": "r²SCAN without spin–orbit coupling or phonons, as the bare bands' conductivity masses, averaged over each edge's carriers at 300 K", "program": "The DFT code and BoltzTraP2 26.3.1", "known_error": "In our tests against HSE06 with spin–orbit coupling, r²SCAN's mean masses were 8% off for the electrons of 12 semiconductors and 13% off for the holes of nine, which were mostly too light."}, "notes": ["A carrier's mass is the harmonic mean over directions.", "The distance to the next band is the least at one k-point, among the states within 0.1 eV of the edge.", "Spin–orbit coupling on its heavy atoms can change the masses markedly.", "Coordinates of k are in the reciprocal axes of the conventional cell.", "The remaining notes are on the crystal's structure and ground state.", "r²SCAN puts Cu's and Ag's filled d levels too high, so such a compound's gap is typically 0.6 to 1.1 eV too narrow, and can close."], "structure": {"cell": {"a": 3.821, "b": 14.02, "c": 10.424}, "sites": [["Ag", "4c", 0, 0.3455, 0.25], ["Sc", "4a", 0, 0, 0], ["Sn", "4c", 0, 0.6809, 0.25], ["Se", "4c", 0, 0.0429, 0.25], ["S", "8f", 0, 0.375, 0.0193]], "relaxed_in": "r²SCAN", "starting_structure": "a calculated one from the Open Quantum Materials Database"}, "values": {"electron_mass_mₑ": 0.52, "electron_masses_by_direction_mₑ": {"along b": 0.38, "along a": 0.52, "along c": 0.87}, "electron_density_of_states_mass_mₑ": 1.9, "effective_density_of_conduction_states_at_300_K_per_cm3": 6.7e+19, "conduction_bottom_at": "near k = (0.5, 0.5, 0.46)", "distance_to_the_next_conduction_band_eV": 0.0, "hole_mass_mₑ": 0.95, "hole_masses_by_direction_mₑ": {"along b": 0.51, "along a": 1.3, "along c": 2.4}, "hole_density_of_states_mass_mₑ": 1.5, "effective_density_of_valence_states_at_300_K_per_cm3": 4.4e+19, "valence_top_at": "Γ", "distance_to_the_next_valence_band_eV": 0.06}, "ground_state": {"method": "r²SCAN", "program": "dft", "energy_above_hull_meV_per_atom": 88, "magnetic_order": "none"}, "run_times": {"this_property": ["r²SCAN single point with band energies, 2 runs (12 atoms, 96 k-points): 14 s (bands at 1 k-point) and 22 s (bands at 48 k-points) on 4 vCPUs (AMD EPYC).", "r²SCAN single point with band energies, 5 runs (12 atoms, 96 k-points): from 14 s (bands at 254 k-points) to 21 s (bands at 320 k-points) on 16 vCPUs (AMD EPYC), summing to 83 s.", "BoltzTraP2, band interpolation and Boltzmann transport (12 atoms, 4 bands, 763 irreducible k-points): 15 s on 4 vCPUs (AMD EPYC).", "Together these used 26 vCPU-minutes."]}}